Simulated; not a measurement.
{"material": "amorphous SiO₂/largely crystalline HfO₂ with an oxide layer of 75% La and 25% Rb", "family": "dipole layers between amorphous silica and largely crystalline hafnia", "design": {"dopant": "Rb", "codopant": "La", "share": 75}, "added_cations_1e14_per_cm2": {"La": 5.44, "Rb": 1.81}, "method": "Learned potentials made this structure. NEP89 quenched the two films, and PET-MAD relaxed them, and then, with every mass set to 25 u, melted the middle of the stack at 5000 K, held it at 3200 K for 4.5 ps, cooled it to 1400 K in 9 ps and then to 100 K, and relaxed it. r²SCAN at 500 eV (PAW, Γ point, dipole correction) then relaxed it for up to 12 steps, towards 0.12 eV/Å. Atoms tagged 0 stayed where the potentials put them, and those tagged 2 moved as one body. The undoped stacks' and crystalline oxides' values were calculated beforehand in the DFT code, with the same PAW files. A threshold shift is the vacuum step of a blank, which is the same stack with a layer of HfO₂, less this stack's.", "check_against_measurements": "This method missed its check: for six elements, differences between mean shifts were 0.32 V off, where 0.25 was allowed and predicting no change gives 0.44. That supports a large change's direction, and not its size. The other quantities are unchecked. No measured shift was compared for Rb.", "limits": "There is no silicon channel, gate metal or fixed charge, and the layer was put at the interface by hand. The potentials have no explicit long-range electrostatics. PET-MAD's energies favour large dipoles more than r²SCAN's do, so it probably exaggerates differences between layers. The slab's free faces can set its gap. The melt's height is fixed by an assumed volume for each oxide, which the added thickness mostly repeats.", "note": "This is one small glass. Its step scatters from glass to glass by 0.6 to 1.2 V, depending on the layer, so only the mean of many is a prediction. A state's shares are as the DFT code divides it among the atoms, and another division would give other shares.", "zero_of_the_shifts": "The blank only adds HfO₂ to HfO₂, which should shift nothing, yet its vacuum step lies 0.26 ± 0.05 V from that of the stack with no layer, for an unknown cause. So the zero of these shifts is unsure by about that much, and those from the blank were mostly more negative than the measured ones.", "threshold_shift_of_all_cells_V": {"mean": -1.153, "standard_error": 0.085, "cells": 126, "mean_from_the_stack_with_no_layer": -0.885}, "r2SCAN": {"vacuum_step_hafnia_less_silica_eV": 0.096, "slab_gap_eV": 4.244, "highest_filled_state_shares": {"O": 0.95, "Si": 0.0, "Hf": 0.05, "La": 0.0, "Rb": 0.0}, "lowest_empty_state_shares": {"O": 0.67, "Si": 0.21, "Hf": 0.03, "La": 0.04, "Rb": 0.06}, "threshold_shift_V": -2.002, "largest_force_left_eV_per_angstrom": 0.087, "dopants": {"La": {"effective_coordination_number": 6.05, "oxygen_bond_angstrom": 2.484, "share_of_its_oxygens_on_Si": 0.46, "share_of_its_oxygens_on_Hf": 0.58}, "Rb": {"effective_coordination_number": 5.77, "oxygen_bond_angstrom": 2.902, "share_of_its_oxygens_on_Si": 0.92, "share_of_its_oxygens_on_Hf": 0.08}}, "Si_O_Si_bridges": 43, "oxygens_on_one_Si": 11, "O_O_bonds": 0}, "structure_from_the_learned_potentials": {"cell_angstrom": [10.5, 10.5, 30.0], "elements": "O O O O O Si O Si O O O O Si O Si O Si O Si O O O O Si O Si Si Si O Si O O O Si O Si Si O Si Si O O Si O O Si O Si O O O O O O O Si Si O O O O Si O O O O O O Si O O Si O Hf O O O O Hf Hf O O Hf O O Hf O O Hf O Hf O O O O O Hf O Hf O O O O O O O Hf O O O Hf Hf Hf O O Hf O Hf Hf O O O Hf Hf Hf O O O O O O Hf Hf Hf O O Hf O O O O O O Hf La Rb La O O La O La O O O O La O La O O Rb", "tags": "000101110101011001100000000101101110000000101101110011000101111110111101122221211211221121212222121122221221211221121212221111222112111211111212111111111111111111", "positions_angstrom": [[1.98, 3.914, 8.12], [7.871, 2.614, 8.238], [5.545, 5.747, 6.742], [4.361, 7.35, 9.612], [4.013, 0.08, 6.162], [2.825, 2.086, 11.447], [0.778, 5.021, 10.272], [7.708, 6.204, 13.495], [9.98, 6.447, 5.36], [8.036, 4.82, 12.585], [4.756, 4.007, 8.51], [6.128, 9.396, 13.417], [0.583, 4.335, 8.85], [6.218, 8.916, 10.697], [3.408, 7.77, 10.868], [0.914, 9.46, 9.1], [7.845, 2.907, 6.623], [5.59, 5.558, 17.102], [2.171, 10.368, 9.692], [8.814, 4.104, 6.102], [8.344, 1.584, 5.788], [6.611, 7.559, 8.419], [1.002, 4.284, 5.706], [5.262, 9.753, 6.778], [1.362, 9.98, 6.586], [8.335, 0.04, 6.31], [10.143, 5.045, 6.201], [6.724, 6.18, 16.122], [5.351, 8.254, 6.154], [9.121, 4.253, 16.545], [8.192, 5.632, 16.674], [2.798, 0.661, 8.414], [3.608, 7.824, 18.654], [5.91, 8.358, 12.249], [3.668, 1.472, 12.699], [9.176, 7.733, 5.999], [5.084, 4.227, 6.94], [10.095, 8.07, 7.295], [2.203, 3.553, 6.532], [0.196, 9.522, 7.651], [6.27, 3.27, 6.372], [4.989, 9.603, 8.365], [4.421, 2.004, 14.051], [9.394, 0.018, 7.565], [8.175, 2.618, 10.968], [4.545, 3.943, 10.11], [2.123, 1.965, 6.227], [1.996, 5.201, 11.413], [6.928, 7.079, 12.341], [3.499, 4.99, 10.731], [6.756, 10.362, 6.649], [8.835, 9.25, 5.381], [2.062, 6.953, 11.047], [4.345, 7.824, 12.202], [10.26, 2.956, 9.022], [2.582, 0.539, 6.814], [6.294, 7.138, 6.872], [3.066, 9.333, 10.519], [7.734, 7.048, 6.191], [9.73, 3.996, 15.063], [6.609, 5.638, 14.597], [7.506, 4.156, 11.229], [5.929, 4.16, 10.956], [8.897, 7.004, 14.179], [3.97, 2.456, 10.364], [10.331, 5.324, 7.803], [8.291, 10.489, 16.252], [8.293, 4.694, 9.857], [8.719, 3.12, 9.49], [3.577, 1.158, 15.214], [3.7, 4.014, 6.124], [5.549, 8.409, 9.318], [1.579, 5.482, 12.949], [1.779, 7.316, 23.112], [5.276, 0.633, 24.64], [0.028, 0.947, 22.813], [5.276, 3.44, 24.578], [0.629, 7.378, 18.433], [8.78, 2.066, 23.107], [5.31, 1.153, 19.353], [8.302, 2.847, 16.749], [1.776, 0.634, 24.635], [3.494, 3.763, 20.444], [3.532, 2.383, 18.973], [5.28, 8.693, 24.586], [5.28, 7.317, 23.116], [3.614, 4.972, 18.679], [3.762, 10.499, 19.976], [3.53, 9.982, 24.211], [1.827, 7.378, 21.008], [0.03, 9.984, 24.209], [8.815, 4.688, 20.215], [3.528, 0.948, 22.82], [8.779, 5.881, 24.637], [5.274, 5.88, 24.64], [7.033, 8.725, 22.635], [1.916, 1.03, 19.401], [0.028, 6.2, 22.818], [10.36, 3.481, 20.486], [1.368, 9.75, 20.165], [1.777, 5.88, 24.633], [3.528, 6.2, 22.817], [1.775, 3.44, 24.572], [7.028, 6.201, 22.824], [4.039, 3.522, 14.44], [3.522, 3.47, 22.622], [0.026, 4.729, 24.202], [5.204, 7.742, 20.82], [0.028, 8.72, 22.632], [6.743, 7.795, 16.147], [1.64, 5.037, 17.901], [3.525, 4.73, 24.204], [5.277, 2.066, 23.111], [8.675, 2.237, 20.988], [3.237, 9.079, 15.732], [7.03, 9.983, 24.216], [5.188, 2.409, 21.026], [1.777, 2.065, 23.104], [7.275, 8.519, 20.317], [1.782, 8.691, 24.581], [8.777, 3.442, 24.576], [0.024, 3.471, 22.619], [2.153, 8.097, 17.115], [1.836, 0.212, 15.651], [0.066, 8.197, 20.195], [6.759, 10.371, 19.809], [7.027, 3.474, 22.625], [7.029, 0.951, 22.826], [8.78, 8.692, 24.589], [5.422, 4.956, 20.404], [5.387, 0.989, 17.39], [7.027, 4.731, 24.209], [7.129, 3.732, 20.575], [3.32, 8.663, 20.539], [8.847, 7.485, 21.039], [8.783, 0.634, 24.637], [5.12, 6.392, 18.993], [1.528, 4.57, 19.965], [1.896, 2.31, 21.034], [0.496, 1.352, 14.725], [9.064, 9.205, 19.13], [3.537, 8.724, 22.63], [0.642, 9.002, 16.011], [8.78, 7.32, 23.117], [9.036, 8.199, 16.685], [9.292, 7.274, 10.149], [4.545, 3.284, 16.811], [6.882, 7.317, 18.837], [1.906, 0.293, 17.562], [8.598, 1.703, 14.746], [10.236, 4.491, 17.688], [5.548, 9.895, 15.594], [5.969, 1.653, 14.372], [0.131, 1.986, 19.112], [6.736, 2.665, 18.966], [2.08, 6.324, 16.395], [1.525, 3.766, 14.394], [2.25, 3.595, 16.711], [8.524, 1.079, 18.458], [1.801, 0.986, 10.799], [1.948, 3.352, 11.898], [1.043, 7.941, 13.476]]}, "structure_after_r2SCAN": {"cell_angstrom": [10.5, 10.5, 30.0], "elements": "O O O O O Si O Si O O O O Si O Si O Si O Si O O O O Si O Si Si Si O Si O O O Si O Si Si O Si Si O O Si O O Si O Si O O O O O O O Si Si O O O O Si O O O O O O Si O O Si O Hf O O O O Hf Hf O O Hf O O Hf O O Hf O Hf O O O O O Hf O Hf O O O O O O O Hf O O O Hf Hf Hf O O Hf O Hf Hf O O O Hf Hf Hf O O O O O O Hf Hf Hf O O Hf O O O O O O Hf La Rb La O O La O La O O O O La O La O O Rb", "tags": "000101110101011001100000000101101110000000101101110011000101111110111101122221211211221121212222121122221221211221121212221111222112111211111212111111111111111111", "positions_angstrom": [[1.98, 3.914, 8.12], [7.871, 2.614, 8.238], [5.545, 5.747, 6.742], [4.371, 7.399, 9.721], [4.013, 0.08, 6.162], [2.658, 2.095, 11.369], [0.771, 5.113, 10.223], [7.386, 6.036, 13.515], [9.98, 6.447, 5.36], [7.872, 4.732, 12.584], [4.756, 4.007, 8.51], [6.343, 9.453, 13.41], [0.583, 4.335, 8.85], [6.291, 8.946, 10.686], [3.414, 7.848, 10.979], [0.914, 9.46, 9.1], [7.845, 2.907, 6.623], [4.907, 5.242, 16.935], [2.142, 10.383, 9.688], [8.814, 4.104, 6.102], [8.344, 1.584, 5.788], [6.611, 7.559, 8.419], [1.002, 4.284, 5.706], [5.262, 9.753, 6.778], [1.362, 9.98, 6.586], [8.335, 0.04, 6.31], [10.143, 5.045, 6.201], [6.096, 5.86, 16.012], [5.351, 8.254, 6.154], [8.486, 3.894, 16.499], [7.519, 5.248, 16.606], [2.798, 0.661, 8.414], [2.891, 7.431, 18.552], [5.986, 8.429, 12.261], [3.46, 1.374, 12.569], [9.176, 7.733, 5.999], [5.084, 4.227, 6.94], [10.095, 8.07, 7.295], [2.203, 3.553, 6.532], [0.196, 9.522, 7.651], [6.27, 3.27, 6.372], [4.989, 9.603, 8.365], [3.954, 1.795, 14.055], [9.394, 0.018, 7.565], [8.144, 2.559, 10.945], [4.459, 3.914, 10.1], [2.123, 1.965, 6.227], [1.932, 5.194, 11.452], [6.847, 7.033, 12.316], [3.449, 4.975, 10.76], [6.756, 10.362, 6.649], [8.835, 9.25, 5.381], [2.111, 6.974, 11.197], [4.385, 8.012, 12.28], [10.26, 2.956, 9.022], [2.582, 0.539, 6.814], [6.294, 7.138, 6.872], [3.035, 9.385, 10.554], [7.734, 7.048, 6.191], [9.159, 3.668, 15.037], [6.137, 5.448, 14.42], [7.423, 4.065, 11.212], [5.855, 4.04, 10.936], [8.515, 6.763, 14.365], [3.818, 2.45, 10.295], [10.331, 5.324, 7.803], [7.633, 10.117, 16.241], [8.244, 4.656, 9.875], [8.716, 3.099, 9.498], [3.06, 0.798, 15.031], [3.7, 4.014, 6.124], [5.56, 8.424, 9.341], [1.338, 5.423, 12.942], [1.043, 6.943, 23.017], [4.541, 0.26, 24.545], [-0.707, 0.573, 22.718], [4.54, 3.067, 24.483], [-0.053, 7.083, 18.291], [8.044, 1.692, 23.012], [4.58, 0.745, 19.307], [7.68, 2.489, 16.695], [1.041, 0.26, 24.54], [2.789, 3.394, 20.367], [2.834, 2.008, 18.906], [4.544, 8.32, 24.491], [4.544, 6.944, 23.022], [2.945, 4.59, 18.572], [3.032, 10.109, 19.909], [2.794, 9.608, 24.116], [1.088, 6.994, 20.907], [-0.705, 9.61, 24.114], [8.08, 4.315, 20.119], [2.792, 0.574, 22.725], [8.043, 5.507, 24.542], [4.538, 5.506, 24.545], [6.297, 8.352, 22.54], [1.198, 0.658, 19.336], [-0.707, 5.826, 22.723], [9.639, 3.122, 20.375], [0.648, 9.375, 20.075], [1.041, 5.506, 24.538], [2.792, 5.827, 22.722], [1.039, 3.067, 24.478], [6.292, 5.828, 22.73], [3.464, 3.267, 14.49], [2.786, 3.096, 22.528], [-0.71, 4.356, 24.107], [4.472, 7.352, 20.721], [-0.708, 8.347, 22.537], [6.115, 7.475, 16.058], [0.98, 4.667, 17.814], [2.789, 4.357, 24.109], [4.542, 1.692, 23.016], [7.941, 1.878, 20.881], [2.68, 8.75, 15.684], [6.294, 9.61, 24.121], [4.472, 2.029, 20.946], [1.042, 1.692, 23.009], [6.563, 8.143, 20.236], [1.046, 8.318, 24.486], [8.041, 3.068, 24.481], [-0.712, 3.098, 22.524], [1.519, 7.705, 16.946], [1.293, -0.091, 15.561], [-0.654, 7.834, 20.088], [6.04, 10.008, 19.796], [6.291, 3.101, 22.53], [6.293, 0.577, 22.731], [8.044, 8.319, 24.494], [4.711, 4.595, 20.32], [4.722, 0.537, 17.343], [6.291, 4.357, 24.114], [6.4, 3.362, 20.48], [2.585, 8.269, 20.441], [8.133, 7.107, 20.946], [8.048, 0.261, 24.542], [4.426, 6.038, 18.899], [0.839, 4.196, 19.872], [1.172, 1.948, 20.944], [-0.028, 1.012, 14.571], [8.34, 8.849, 19.065], [2.802, 8.35, 22.535], [0.073, 8.708, 15.884], [8.044, 6.946, 23.022], [8.457, 7.867, 16.618], [9.173, 7.237, 10.041], [3.943, 2.918, 16.842], [6.172, 6.956, 18.746], [1.268, 0.067, 17.458], [8.046, 1.294, 14.706], [9.565, 4.147, 17.677], [5.025, 9.612, 15.518], [5.481, 1.491, 14.481], [-0.596, 1.6, 19.042], [5.945, 2.321, 18.853], [1.361, 5.925, 16.244], [0.984, 3.654, 14.357], [1.583, 3.234, 16.628], [7.786, 0.716, 18.418], [1.626, 1.017, 10.702], [1.801, 3.367, 11.816], [0.376, 7.812, 13.298]]}, "run_times": ["melt and quench of 2 cells with the learned potential PET-MAD, 64 runs (162 atoms): 1,971 to 5,144 s each on 4 vCPUs (AMD EPYC, Intel Xeon).", "r²SCAN relaxation, 126 runs (162 atoms): 99 to 1,410 s each on 16 vCPUs (AMD EPYC, Intel Xeon).", "HSE06 single point, 4 runs (162 atoms): 381 to 1,614 s each on 16 vCPUs (AMD EPYC, Intel Xeon)."]}